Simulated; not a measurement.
{"formula": "Cu2CdSnSe4", "space_group": "I-42m", "property": "relaxed structure and ground state", "method": {"name": "vdW-DF3-opt2", "program": "VASP 6.6.1", "in_general": "The crystal is relaxed with density functional theory in VASP, a plane-wave PAW code, using vdW-DF3-opt2, a nonlocal van der Waals functional, with spin. DFT starts from a learned potential's guess (PET-MAD or PET-OMat) where that lies near the starting structure, and from the starting structure too where the guess goes far. A few collinear magnetic orders are tried wherever a moment survives, and the relaxation keeps the starting symmetry unless such an order lowers it. All this is at 0 K, for perfectly ordered crystals, without zero-point energy, spin–orbit coupling or a Hubbard U. VASP gives the energies, forces and stresses, and our own optimiser moves the atoms and the cell, with the stress corrected for the finite cutoff."}, "values": {"volume_Å3_per_atom": 24.75, "density_g_per_cm3": 5.65, "formation_energy_eV_per_atom": -0.336, "band_gap_eV": 0.0, "magnetic_order": "none"}, "structure": {"cell": {"a": 5.866, "c": 11.508}, "sites": [["Cu", "4d", 0, 0.5, 0.25], ["Cd", "2a", 0, 0, 0], ["Sn", "2b", 0, 0, 0.5], ["Se", "8i", 0.2459, 0.2459, 0.3585]], "relaxed_in": "vdW-DF3-opt2", "starting_structure": "a measured one from the Crystallography Open Database", "before_relaxation": {"space_group": "I-42m", "cell": {"a": 5.834, "c": 11.404}, "sites": [["Cu", "4d", 0, 0.5, 0.25], ["Cd", "2a", 0, 0, 0], ["Sn", "2b", 0, 0, 0.5], ["Se", "8i", 0.2379, 0.2379, 0.3624]]}}, "measured": ["Measured at an unlisted temperature: a = 5.834 Å and c = 11.404 Å (Olekseyuk et al., Journal of Alloys and Compounds 340, 141, 2002; COD 1531985). The relaxed volume is 2.0% larger. In the measured cell, the relaxed fractional coordinates put every atom within 0.08 Å of its measured place."], "notes_on_the_results": {"notes": ["Relaxed Cu₂CdSnSe₄: space group I-42m, 8 atoms in the primitive cell, 24.75 Å³ per atom, 5.65 g/cm³", "Neighbours: Cu has 4 Se at 2.42 Å [CuSe₄ tetrahedron, angles 105 to 118°]. Cd has 4 Se at 2.66 Å [CdSe₄ tetrahedron, angles 105 to 112°]. Sn has 4 Se at 2.61 Å [SnSe₄ tetrahedron, angles 103 to 113°]. Se has 2 Cu at 2.42 Å, 1 Sn at 2.61 Å and 1 Cd at 2.66 Å.", "Formation energy: −0.336 eV per atom, from fcc Cu (space group Fm-3m), hcp Cd (space group P6_3/mmc), white Sn (space group I4_1/amd; vdW-DF3-opt2 puts this form 13 meV per atom lower than grey Sn) and trigonal Se (space group P3_121).", "Magnetism: no moments. No lower state came from starting with parallel spins.", "Band gap (vdW-DF3-opt2): none, or under 0.05 eV, as the valence and conduction bands touch or nearly do. The density of states at the Fermi level, averaged over about 0.1 eV, is under 0.02 per eV per atom."]}, "run_times": {"this_calculation": ["VASP, vdW-DF3-opt2 single point, 4 runs (8 atoms): from 30 s (147 k-points, light settings) to 2.7 min (3×3×3 k-mesh, spin-polarised, light settings) on 16 vCPUs, summing to 4.8 min.", "The learned potential PET-OMat, finite-difference Hessian to precondition DFT's relaxation (8 atoms): 10 s on 4 vCPUs (AMD EPYC).", "VASP, vdW-DF3-opt2 relaxation (8 atoms, 5×5×5 k-mesh, 3 steps): 94 s on 16 vCPUs (AMD EPYC).", "VASP, vdW-DF3-opt2 single point with band energies (8 atoms, 245 k-points, bands at 256 k-points): 2.5 min on 16 vCPUs (AMD EPYC).", "Together these used 2.4 vCPU-hours."]}}